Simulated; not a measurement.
{"property": "hyperfine couplings of a paramagnetic defect, as ESR and ENDOR would see them", "host": "orthorhombic Si₂N₂O", "formula": "Si2N2O", "defect": "P on a site of Si next to P on a site of Si", "symbol": "P_Si–P_Si", "charge": 1, "spin_S": "1/2", "method": "Every coupling is calculated by DFT, and not measured, in the plane-wave PAW program VASP 6.6.1 (a patched build), with the tensors as in Szász, Hornos, Marsman and Gali (Phys. Rev. B 88, 075202). Each is under its method's name: the screened hybrid HSE06; DD-PBE0, an unscreened hybrid with a share of 1/ε∞ = 0.311 of exact exchange (with ε∞ from r²SCAN in our DFT code); the meta-GGA r²SCAN; or the GGA PBEsol. With less exact exchange a trapped carrier tends to spread further. The cell has 160 sites, on r²SCAN's lattice from our DFT code, with the Γ point alone, a cutoff of 400 eV and the PAW files N, O, P_GW and Si_GW. The starting structure and the spin came from an earlier search over sites, shapes and spins, in r²SCAN and HSE06 in our DFT code. HSE06 relaxed it at that spin, aiming at forces under 0.05 eV/Å. Each method was then made self-consistent at that one structure and spin, from HSE06's orbitals. The contact term includes VASP's perturbative term for the core's polarisation at N and O, which VASP finds with a GGA's potential in every method. It leaves out the frozen core's polarisation at P and Si. The calculation is scalar-relativistic, with no spin–orbit coupling, and so has no g shift and no orbital term. It has no vibrations either. Nuclear spins, moments and abundances are from EasySpin's table, after Stone (IAEA INDC(NDS)-0658 and 0650).", "lab_check": "For nuclei other than transition-metal guests' own, the method passed its check against 73 measured couplings of 45 centres: HSE06's median error in a coupling's size was 7%, with 65 within 30%. DD-PBE0's was 7%, r²SCAN's 10% and PBEsol's 19%. HSE06's median error in 16 measured quadrupole couplings' sizes was 8%, and 58 of 71 centres had the point group of their source's model. Signs weren't checked, and many of the measured values were read from abstracts or from others' tables. Another 8 measured centres have no finished calculation.", "known_error": "In tests in HSE06 on a few centres, the largest coupling of the atom with the most spin changed by up to 7% in a cell twice as large (5 centres, in SiC, AlN, Si₃N₄ and HfO₂), by up to 3% with a higher cutoff and finer grids (9 centres), and by under 1% when relaxed further (10). In the first two of those tests, weaker couplings changed by up to 11% and 6%. All of those were at the Γ point. For five more centres in smaller cells of InGaZnO₄, In₂O₃ and ZnO, three of them at a mean-value point, the higher cutoff and finer grids changed none by over 4%. In narrower gaps the spin reaches further, and the errors are larger: for Se⁺ in Si, in PBEsol, 512 sites on a mesh changed the nearest Si's coupling by about 20%, and a weaker one by over a factor of two. Each PAW file was tested on a few small radicals or free ions, against all-electron X2C in PySCF in the same functional, with the coupling's operator by our own code. Each isotope below has VASP's error in a for the worst test with s-like spin, and for the worst with pure p or d spin, whose a comes from polarisation alone, where there was such a test. Those errors are percentages of the all-electron HSE06 value, and a positive one lies on the side away from zero. With p or d spin, much of r²SCAN's and PBEsol's difference from HSE06 in a is this error in the core's treatment, so b and the atoms' spins compare the functionals more fairly. The field gradients weren't tested in that way. Quadrupole couplings of B, Zn, Ga, Ge and In may be somewhat off. Searching 61 defects again, with three times the random moves, found a lower state at 7 of their 183 stable charges (4%).", "definitions": "Couplings are for H = S·A·I, with the state's whole spin S, and include the sign of the isotope's magnetic moment. The isotropic part a is the contact term. The axial part b is half of the dipolar principal value of largest size, so an axial tensor has a + 2b along its axis and a − b across it. At g = 2, 28.0 MHz splits a line by 1 mT. Vzz is the electric field gradient's principal value of largest size, and η is |Vxx − Vyy|/|Vzz|. In the methods other than HSE06, b and Vzz are from the principal values whose axes lie nearest to HSE06's. An atom's spin is the net spin, in electrons, of all the space that is nearer to it than to any other atom, so a vacancy's is shared among its neighbours. The parts by angular momentum are those within its PAW sphere, which misses much of a diffuse orbital and can take in some of a neighbour's. Places are in Å from the defect's middle. They and the axes are in the Cartesian frame of the primitive cell below. A small v is a vacancy.", "notes": ["In the search this charge was never the lowest, at any Fermi level in the gap, so it would be seen only out of equilibrium, as after light or irradiation."], "structure_in_HSE06": {"in_words": "One P lies on a 4-fold site of Si, with 3 N at 1.66 to 1.67 Å. One P lies on a 4-fold site of Si, with 1 O at 1.50 Å and 3 N at 1.66 Å. Those two atoms are 3.44 Å apart.", "atoms_as_element_x_y_z_spin": ["P 1.72 -0.03 -0.06 0.47", "P -1.72 0.03 0.06 0.01", "O -0.36 0.50 0.51 0.17", "N -2.03 -1.46 0.72 0.00", "N -1.99 -0.14 -1.57 0.00", "N -2.75 1.17 0.70 0.02", "N 2.15 -0.21 -1.65 0.11", "N 2.05 -1.48 0.72 0.07", "N 2.58 1.18 0.70 0.08"]}, "spin_on_all_atoms_by_element": {"HSE06": {"N": 0.29, "O": 0.19, "P": 0.48, "Si": 0.03}, "DD-PBE0": {"N": 0.29, "O": 0.19, "P": 0.49, "Si": 0.03}, "r²SCAN": {"N": 0.29, "O": 0.19, "P": 0.48, "Si": 0.04}, "PBEsol": {"N": 0.31, "O": 0.2, "P": 0.45, "Si": 0.04}}, "isotopes": {"³¹P": {"I": "1/2", "γ/2π_MHz/T": 17.251, "natural_abundance_percent": 100.0, "tests_on_radicals": {"with s-like spin": {"all_electron_a_in_HSE06_MHz": 1159, "VASP's_error_percent": {"HSE06": 2, "r²SCAN": -4, "PBEsol": 3}}, "with pure p spin": {"all_electron_a_in_HSE06_MHz": 131, "VASP's_error_percent": {"HSE06": 14, "r²SCAN": -21, "PBEsol": 31}}, "VASP's_error_in_b_in_HSE06_percent": -1}}, "¹⁷O": {"I": "5/2", "γ/2π_MHz/T": -5.774, "Q_barn": -0.0256, "natural_abundance_percent": 0.038, "tests_on_radicals": {"with s-like spin": {"all_electron_a_in_HSE06_MHz": -275, "VASP's_error_percent": {"HSE06": 3, "r²SCAN": 15, "PBEsol": 6}}, "with pure p spin": {"all_electron_a_in_HSE06_MHz": -58.8, "VASP's_error_percent": {"HSE06": 5, "r²SCAN": 69, "PBEsol": 19}}, "VASP's_error_in_b_in_HSE06_percent": 2}}, "¹⁴N": {"I": "1", "γ/2π_MHz/T": 3.078, "Q_barn": 0.02044, "natural_abundance_percent": 99.632, "tests_on_radicals": {"with s-like spin": {"all_electron_a_in_HSE06_MHz": 127, "VASP's_error_percent": {"HSE06": 2, "r²SCAN": 13, "PBEsol": 5}}, "with pure p spin": {"all_electron_a_in_HSE06_MHz": 26.2, "VASP's_error_percent": {"HSE06": 6, "r²SCAN": 67, "PBEsol": 22}}, "VASP's_error_in_b_in_HSE06_percent": 3}}, "²⁹Si": {"I": "1/2", "γ/2π_MHz/T": -8.465, "natural_abundance_percent": 4.6832, "tests_on_radicals": {"with s-like spin": {"all_electron_a_in_HSE06_MHz": -416, "VASP's_error_percent": {"HSE06": 1, "r²SCAN": -5, "PBEsol": 2}}, "with pure p spin": {"all_electron_a_in_HSE06_MHz": -145, "VASP's_error_percent": {"HSE06": 3, "r²SCAN": -15, "PBEsol": 8}}, "VASP's_error_in_b_in_HSE06_percent": -1}}}, "about_the_shells": "No symmetry was imposed on the runs. The approximate point group has those of the crystal's operations that keep the nearby atoms within 0.07 Å (0.2 Å in a flexible network, if its bonds match), and the main spins and their couplings within 15%, in HSE06 or on a mesh if one was run. Spins and tensors are averaged over it, since the supercell and its k-point often have less symmetry than the defect. Where they split like nuclei by more than that, the group found is too low. A shell is the nuclei of one element that lie about as far from the defect's middle and whose principal values match within about 5% of the largest, by symmetry or by chance. Its values are their mean, and its place, neighbours and axis are those of one of them. Only the defect's own atoms, those with the most spin and the most strongly coupled are given, and none that lies nearly as close to the defect's image in the next cell. The values are for one frozen structure, whose spin can be gathered on fewer atoms than ESR finds. A real centre that hops or tunnels between like distortions shows their average, and one on another of the host's sites may differ.", "approximate_point_group": "C1", "shells": [{"nucleus": "³¹P", "count": 1, "role": "the defect's own and the one with the most spin in HSE06", "place_Å": "1.72 -0.03 -0.06", "neighbours": "3 N at 1.66 to 1.67 Å", "spin_on_each_atom": {"HSE06": 0.47, "DD-PBE0": 0.477, "r²SCAN": 0.47, "PBEsol": 0.435}, "spin_in_its_sphere_in_HSE06": {"s": 0.157, "p": 0.239, "d": 0.006}, "isotropic_a_MHz": {"HSE06": 3493, "DD-PBE0": 3536, "r²SCAN": 3543, "PBEsol": 3310}, "axial_b_MHz": {"HSE06": 178, "DD-PBE0": 184, "r²SCAN": 172, "PBEsol": 153}, "principal_values_in_HSE06_MHz": [3849, 3317, 3313], "axis_of_b_in_HSE06": "0.98 -0.20 -0.02"}, {"nucleus": "³¹P", "count": 1, "role": "the defect's own", "place_Å": "-1.72 0.03 0.06", "from_the_nearest_atom_with_the_most_spin_Å": 3.44, "neighbours": "1 O at 1.50 Å and 3 N at 1.66 Å", "spin_on_each_atom": {"HSE06": 0.013, "DD-PBE0": 0.012, "r²SCAN": 0.014, "PBEsol": 0.017}, "spin_in_its_sphere_in_HSE06": {"s": 0.002, "p": 0.008, "d": 0.007}, "isotropic_a_MHz": {"HSE06": 47.7, "DD-PBE0": 44.5, "r²SCAN": 54.5, "PBEsol": 60.5}, "axial_b_MHz": {"HSE06": 9.63, "DD-PBE0": 9.52, "r²SCAN": 10.4, "PBEsol": 10.1}, "principal_values_in_HSE06_MHz": [66.9, 38.5, 37.6], "axis_of_b_in_HSE06": "0.58 0.49 0.65"}, {"nucleus": "¹⁷O", "count": 1, "place_Å": "-0.36 0.50 0.50", "from_the_nearest_atom_with_the_most_spin_Å": 2.22, "neighbours": "1 P at 1.50 Å", "spin_on_each_atom": {"HSE06": 0.17, "DD-PBE0": 0.17, "r²SCAN": 0.17, "PBEsol": 0.172}, "spin_in_its_sphere_in_HSE06": {"s": 0.026, "p": 0.121}, "isotropic_a_MHz": {"HSE06": -232, "DD-PBE0": -236, "r²SCAN": -242, "PBEsol": -213}, "core's_part_of_a_in_HSE06_MHz": 17.0, "axial_b_MHz": {"HSE06": -24.4, "DD-PBE0": -24.4, "r²SCAN": -24.7, "PBEsol": -23.8}, "principal_values_in_HSE06_MHz": [-280, -207, -207], "axis_of_b_in_HSE06": "0.83 -0.38 -0.41", "quadrupole_coupling_eQVzz/h_MHz": {"HSE06": -5.0, "DD-PBE0": -5.06, "r²SCAN": -4.86, "PBEsol": -4.61}, "η_in_HSE06": 0.3}, {"nucleus": "¹⁴N", "count": 1, "place_Å": "2.15 -0.21 -1.65", "from_the_nearest_atom_with_the_most_spin_Å": 1.66, "neighbours": "1 P at 1.66 Å and 2 Si at 1.74 to 1.75 Å", "spin_on_each_atom": {"HSE06": 0.112, "DD-PBE0": 0.112, "r²SCAN": 0.111, "PBEsol": 0.112}, "spin_in_its_sphere_in_HSE06": {"s": 0.011, "p": 0.07}, "isotropic_a_MHz": {"HSE06": 31.2, "DD-PBE0": 31.4, "r²SCAN": 35.1, "PBEsol": 30.3}, "core's_part_of_a_in_HSE06_MHz": -5.29, "axial_b_MHz": {"HSE06": 5.97, "DD-PBE0": 6.02, "r²SCAN": 6.0, "PBEsol": 5.6}, "principal_values_in_HSE06_MHz": [43.2, 25.4, 25.1], "axis_of_b_in_HSE06": "0.81 -0.32 -0.49", "quadrupole_coupling_eQVzz/h_MHz": {"HSE06": -2.8, "DD-PBE0": -2.84, "r²SCAN": -2.7, "PBEsol": -2.59}, "η_in_HSE06": 0.63}, {"nucleus": "¹⁴N", "count": 1, "place_Å": "2.05 -1.48 0.72", "from_the_nearest_atom_with_the_most_spin_Å": 1.67, "neighbours": "1 P at 1.67 Å and 2 Si at 1.75 Å", "spin_on_each_atom": {"HSE06": 0.069, "DD-PBE0": 0.069, "r²SCAN": 0.066, "PBEsol": 0.069}, "spin_in_its_sphere_in_HSE06": {"s": 0.01, "p": 0.04}, "isotropic_a_MHz": {"HSE06": 29.3, "DD-PBE0": 29.2, "r²SCAN": 31.6, "PBEsol": 29.8}, "core's_part_of_a_in_HSE06_MHz": -2.72, "axial_b_MHz": {"HSE06": 3.53, "DD-PBE0": 3.56, "r²SCAN": 3.46, "PBEsol": 3.3}, "principal_values_in_HSE06_MHz": [36.4, 26.0, 25.6], "axis_of_b_in_HSE06": "0.76 -0.53 0.39", "quadrupole_coupling_eQVzz/h_MHz": {"HSE06": -2.92, "DD-PBE0": -2.95, "r²SCAN": -2.82, "PBEsol": -2.71}, "η_in_HSE06": 0.62}, {"nucleus": "¹⁴N", "count": 1, "place_Å": "2.58 1.18 0.70", "from_the_nearest_atom_with_the_most_spin_Å": 1.67, "neighbours": "1 P at 1.67 Å and 2 Si at 1.75 to 1.76 Å", "spin_on_each_atom": {"HSE06": 0.082, "DD-PBE0": 0.082, "r²SCAN": 0.08, "PBEsol": 0.083}, "spin_in_its_sphere_in_HSE06": {"s": 0.009, "p": 0.052}, "isotropic_a_MHz": {"HSE06": 26.1, "DD-PBE0": 26.0, "r²SCAN": 29.0, "PBEsol": 26.9}, "core's_part_of_a_in_HSE06_MHz": -3.85, "axial_b_MHz": {"HSE06": 4.46, "DD-PBE0": 4.49, "r²SCAN": 4.38, "PBEsol": 4.23}, "principal_values_in_HSE06_MHz": [35.1, 21.9, 21.5], "axis_of_b_in_HSE06": "0.96 0.22 0.18", "quadrupole_coupling_eQVzz/h_MHz": {"HSE06": -2.86, "DD-PBE0": -2.89, "r²SCAN": -2.75, "PBEsol": -2.65}, "η_in_HSE06": 0.69}, {"nucleus": "²⁹Si", "count": 1, "place_Å": "2.92 -2.79 -0.04", "from_the_nearest_atom_with_the_most_spin_Å": 3.01, "neighbours": "1 O at 1.61 Å and 3 N at 1.71 to 1.75 Å", "spin_on_each_atom": {"HSE06": 0.009, "DD-PBE0": 0.009, "r²SCAN": 0.009, "PBEsol": 0.011}, "spin_in_its_sphere_in_HSE06": {"s": 0.002, "p": 0.004, "d": 0.002}, "isotropic_a_MHz": {"HSE06": -16.5, "DD-PBE0": -16.1, "r²SCAN": -16.9, "PBEsol": -18.4}, "axial_b_MHz": {"HSE06": -1.65, "DD-PBE0": -1.63, "r²SCAN": -1.66, "PBEsol": -1.69}, "principal_values_in_HSE06_MHz": [-19.8, -15.0, -14.6], "axis_of_b_in_HSE06": "-0.19 0.61 0.77"}, {"nucleus": "¹⁴N", "count": 1, "place_Å": "-2.75 1.17 0.70", "from_the_nearest_atom_with_the_most_spin_Å": 4.69, "neighbours": "1 P at 1.66 Å and 2 Si at 1.75 to 1.76 Å", "spin_on_each_atom": {"HSE06": 0.021, "DD-PBE0": 0.02, "r²SCAN": 0.024, "PBEsol": 0.026}, "spin_in_its_sphere_in_HSE06": {"s": 0.002, "p": 0.015}, "isotropic_a_MHz": {"HSE06": 4.31, "DD-PBE0": 4.19, "r²SCAN": 5.57, "PBEsol": 5.07}, "core's_part_of_a_in_HSE06_MHz": -1.16, "axial_b_MHz": {"HSE06": 1.3, "DD-PBE0": 1.24, "r²SCAN": 1.4, "PBEsol": 1.47}, "principal_values_in_HSE06_MHz": [6.9, 3.04, 2.99], "axis_of_b_in_HSE06": "0.99 -0.16 0.01", "quadrupole_coupling_eQVzz/h_MHz": {"HSE06": -3.1, "DD-PBE0": -3.13, "r²SCAN": -3.01, "PBEsol": -2.88}, "η_in_HSE06": 0.46}], "agreement_between_methods": {"about": "Each is against HSE06. The overlap is 1 − Σ|s − s′|/Σ(|s| + |s′|) over all atoms, and is 1 where their spins are the same. The counts and the mean are over the shells above that have a principal value of 5 MHz or more in HSE06, and the mean is of the changes' sizes, in the principal value whose axis lies nearest to that of HSE06's largest.", "DD-PBE0": {"overlap_of_the_atoms'_spins": 0.99, "shells_with_the_same_sign_of_a": "8 of 8", "same_strongest_shell": true, "mean_change_in_the_largest_principal_value_percent": 2}, "r²SCAN": {"overlap_of_the_atoms'_spins": 0.99, "shells_with_the_same_sign_of_a": "8 of 8", "same_strongest_shell": true, "mean_change_in_the_largest_principal_value_percent": 8}, "PBEsol": {"overlap_of_the_atoms'_spins": 0.96, "shells_with_the_same_sign_of_a": "8 of 8", "same_strongest_shell": true, "mean_change_in_the_largest_principal_value_percent": 8}}, "host_crystal": {"space_group": "Cmc2_1", "primitive_cell_Å": ["0.0000 0.0000 4.8559", "4.4423 2.7505 0.0000", "-4.4423 2.7505 0.0000"], "supercell_matrix": [[-2, 2, 1], [-2, -2, -1], [0, -2, 1]], "nearest_image_Å": 13.5}, "run_times": ["a rough start in PBEsol or PBEsol+U, an HSE06 relaxation, and the couplings in HSE06 and then in the three other methods, in VASP (160 atoms): 4,526 s on 16 vCPUs (AMD EPYC)."]}